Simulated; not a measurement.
{"formula": "C12H18N2O2", "space_group": "P2_1/c", "property": "spin–orbit splittings at the band edges", "method": {"name": "r²SCAN with spin–orbit coupling", "program": "dft", "known_error": "In our tests on 11 semiconductors with no atom heavier than tellurium, r²SCAN's split-off energies were typically 5% under the measured ones (in Carrier and Wei, arXiv:cond-mat/0403409), while its gaps are usually too narrow, and its spin splittings have had only one test against measurement (Sakano et al., arXiv:1205.3005)."}, "notes": ["The bands, and so the gap, were made self-consistent with spin–orbit coupling, with no atom moved.", "The crystal has an inversion, which with time reversal keeps every level twofold, so no band's spins are split.", "Coordinates of k are in the reciprocal axes of the conventional cell.", "The remaining notes are on the crystal's structure and ground state.", "In a crystal of molecules, the gap in r²SCAN+rVV10 was typically 35 to 45% narrower than by G₀W₀ in our tests."], "values": {"r²SCAN_gap_without_the_coupling_eV": 5.06, "r²SCAN_gap_with_the_coupling_eV": 5.06, "valence_top_at": "zone-boundary point k = (0.5, 0, 0)", "conduction_bottom_at": "near k = (0, 0.33, 0)", "valence_spin_splitting_meV": 0, "valence_spin_splitting_coefficient_α_eV_Å": 0, "conduction_spin_splitting_meV": 0, "conduction_spin_splitting_coefficient_α_eV_Å": 0}, "structure": {"cell": {"a": 5.985, "b": 7.767, "c": 10.988, "beta": 98.46}, "sites": [["C", "4e", 0.0317, 0.1665, 0.4433], ["C", "4e", 0.0972, 0.6505, 0.9489], ["C", "4e", 0.2294, 0.0248, 0.2903], ["C", "4e", 0.2322, 0.2103, 0.9773], ["C", "4e", 0.364, 0.1861, 0.8702], ["C", "4e", 0.4346, 0.1406, 0.3229], ["H", "4e", 0.0851, 0.7257, 0.1315], ["H", "4e", 0.1108, 0.0805, 0.2152], ["H", "4e", 0.1678, 0.0869, 0.0043], ["H", "4e", 0.2584, 0.1168, 0.7958], ["H", "4e", 0.2774, 0.6035, 0.7643], ["H", "4e", 0.3441, 0.2361, 0.5563], ["H", "4e", 0.4474, 0.5765, 0.1055], ["H", "4e", 0.5111, 0.1053, 0.9005], ["H", "4e", 0.4793, 0.6552, 0.2576], ["O", "4e", 0.1807, 0.7181, 0.4111], ["N", "4e", 0.1096, 0.005, 0.3964]], "relaxed_in": "r²SCAN+rVV10", "starting_structure": "a measured one from the Crystallography Open Database"}, "ground_state": {"method": "r²SCAN+rVV10", "program": "dft", "energy_above_hull_meV_per_atom": 110, "magnetic_order": "none"}, "notes_on_the_results": {"notes": ["Without the coupling, neither edge is a threefold level that lies clear of the other bands, so no split-off energy is given."]}, "run_times": {"this_property": ["r²SCAN single point, 2 runs (68 atoms): 11 s (24 k-points) and 18 s (90 k-points) on 16 vCPUs (AMD EPYC).", "r²SCAN single point with band energies, 2 runs (68 atoms, 24 k-points): 14 s (bands at 19 k-points) and 18 s (bands at 76 k-points) on 16 vCPUs (AMD EPYC).", "r²SCAN+SOC single point with band energies (68 atoms, 24 k-points, with a search for the band edges over many further k-points): 22 s on 16 vCPUs (AMD EPYC).", "Together these used 22 vCPU-minutes."]}}